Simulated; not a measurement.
{"formula": "K3BAs2", "space_group": "C2/c", "property": "point defect", "of": {"defect": "Fe on K's site", "site": ["K", "8f", 0.2025, 0.4467, 0.982]}, "method": {"name": "DD-RSH-CAM supercell at one k-point, with the atoms held where r²SCAN+rVV10 left them after a search in PBEsol, and corrected for its size", "program": "VASP 6.6.1, with our DFT code for the band gap and the permittivities, and pydefect 0.10.1 for the correction", "known_error": "Only four levels of V to Ni in semiconductors were checked, which were 0.5 eV from measured ones on average and up to 1.2."}, "notes": ["Charges from +3 to −1 were calculated, in a supercell of 48 atoms whose images lie 10.5 Å apart. There, at one mean-value k-point, away from Γ, VASP relaxed 35 defect structures with PBEsol, and then, with r²SCAN+rVV10, the best at each charge that the defect held. A relaxation stops, often at its first step in the second functional, once it is predicted to gain under 4 meV more in the first or 8 meV in the second, and that gain is counted. One that runs out of steps may have up to 50 meV left. The size correction (after Kumagai and Oba) uses a static permittivity of 6.6 to 11.4 by axis. Of two sites it is on the one that is lowest at a charge of +1, by 1.26 eV in PBEsol. Its other charges were started only there, and on another site its levels may differ.", "Only the nearest neighbours are listed, so longer bonds may be left out.", "The remaining notes are on the crystal's structure and ground state.", "The gap in r²SCAN+rVV10 is typically 20 to 30% too narrow, by our tests."], "caution": "Some of these results are doubtful; see the notes after them.", "structure": {"cell": {"a": 9.483, "b": 8.987, "c": 9.194, "beta": 111.88}, "sites": [["K", "4e", 0, 0.1475, 0.25], ["K", "8f", 0.2025, 0.4467, 0.982], ["B", "4e", 0, 0.7838, 0.25], ["As", "8f", 0.1324, 0.2214, 0.6424]], "relaxed_in": "r²SCAN+rVV10", "starting_structure": "a calculated one from the Materials Project"}, "values": {"host_band_gap_eV": 2.81, "stable_charges": [1, 0], "transition_levels": [{"charges": "+1/0", "above_valence_band_eV": 1.89, "below_conduction_band_eV": 0.91}]}, "ground_state": {"method": "r²SCAN+rVV10", "program": "our DFT code", "energy_above_hull_meV_per_atom": 0, "magnetic_order": "none"}, "notes_on_the_results": {"notes": ["VASP then ran DD-RSH-CAM on five of the defect's structures and on the perfect cell, with the atoms held. Those are the states that were stable in r²SCAN or might become so, with any other spin that lay lowest in PBEsol but that neither of the two could hold, and the hybrid hasn't tested any other charge. The valence-band top is the perfect cell's highest level, moved by r²SCAN's step from its k-point to the true top, and the gap of 2.8 eV is DD-RSH-CAM's by our DFT code. DD-RSH-CAM's share of exact exchange falls from 100% at short range to 23% at long range, which is the inverse of the crystal's electronic permittivity, and is half way between at 0.4 Å.", "As the Fermi level rises through the gap, the defect's charge goes from +1 to 0. (+1/0) lies 1.89 eV above the valence-band top and 0.91 eV below the conduction-band bottom. No negative state was found to be stable in the gap (though the crossing (0/−1) lies only 0.07 eV inside the conduction band).", "Counting from the valence-band top, the study from r²SCAN+rVV10's energies, in HSE06's gap of 2.1 eV, has (+1/0) at 0.41 eV; (0/−1) at 1.81 eV. That puts (+1/0) 1.69 eV and (0/−1) 0.29 eV below HSE06's conduction-band bottom.", "At a charge of +1, with four unpaired electrons and 97% of the atoms' spin on one Fe, it has 2 B at 2.20 to 3.20 Å, 4 As at 2.50 to 2.92 Å and 3 K at 3.56 to 4.28 Å, where K had 2 B at 3.08 to 3.32 Å, 5 As at 3.34 to 3.58 Å and 4 K at 3.48 to 4.21 Å (of which 1 K is now 4.11 Å away and 1 As is now 4.66 Å away), and lies 0.9 Å off the site, and one As atom has moved 1.6 Å towards the defect's site. At a charge of 0, with three unpaired electrons and 91% of the atoms' spin on one Fe, it has 2 B at 2.21 to 2.37 Å, 3 As at 2.44 to 2.85 Å and 3 K at 3.34 to 4.08 Å, where K had 2 B at 3.08 to 3.32 Å, 5 As at 3.34 to 3.58 Å and 4 K at 3.48 to 4.21 Å (of which 1 K is now 3.92 Å away and 2 As are now 3.81 to 4.73 Å away), and lies 0.9 Å off the site, and one As atom has moved 1.6 Å towards the defect's site.", "At a charge of −1, DD-RSH-CAM leaves a force of 1.6 eV/Å, net of any in the perfect cell, on an atom of a localised state that misses being stable by 0.07 eV, so that state might gain up to some tenths of an eV by relaxing.", "At a charge of +3 at least one starting structure didn't settle, or rearranged the whole cell, and is left out. Where Fe has a partly filled d or f shell, its levels are less sure, since its structures and spins come from semilocal functionals, and a hybrid too can misplace such a shell."]}, "run_times": {"this_property": ["Our DFT code, r²SCAN DFPT permittivity and Born charges with their ground state (12 atoms, 45 k-points, further k-points of its own for the field's response): 22 s on 16 vCPUs (AMD EPYC).", "Our DFT code, RPA@r²SCAN dielectric matrix at one q-point with its ground state (12 atoms, 2 k-points, 1,517 empty bands, 150 eV screening cutoff): 48 s on 16 vCPUs (AMD EPYC).", "Our DFT code, DD-RSH-CAM single point (12 atoms, 45 k-points): 2.9 min on 16 vCPUs (AMD EPYC).", "Our DFT code, DD-RSH-CAM's screened stand-in single point with band energies (12 atoms, 45 k-points, bands at 3 k-points): 3.6 min on 16 vCPUs (AMD EPYC).", "Our DFT code, r²SCAN single point, 2 runs (12 atoms): 8 s (32 k-points) and 21 s (128 k-points) on 4 vCPUs (AMD EPYC).", "Our DFT code, r²SCAN single point with band energies (12 atoms, 32 k-points, bands at 72 k-points): 10 s on 16 vCPUs (AMD EPYC).", "Our DFT code, r²SCAN single point with band energies, 2 runs (12 atoms, 32 k-points): 11 s (bands at 15 k-points) and 15 s (bands at 21 k-points) on 4 vCPUs (AMD EPYC).", "Our DFT code, HSE06 single point with band energies (12 atoms, 45 k-points, bands at 4 k-points): 2.8 min on 16 vCPUs (AMD EPYC).", "Our DFT code, r²SCAN single point with band energies (12 atoms, 75 k-points, bands at 4 k-points): 11 s on 4 vCPUs (AMD EPYC).", "Our DFT code, r²SCAN DFPT Γ-point phonons, permittivity and Born charges with their ground state (12 atoms, 45 k-points, further k-points of its own for the field's response): 36 s on 16 vCPUs (AMD EPYC).", "pydefect, finite-size charge corrections, 40 runs: 2 to 3 s each on 4 vCPUs, summing to 92 s.", "Its runs, timed or not, include those on the perfect crystal, and the semilocal search for the defect's structures."]}}